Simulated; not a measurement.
{"material": "amorphous Pr₀.₈Al₀.₂O₁.₅ on 4H-SiC", "family": "amorphous insulators on GaN and silicon carbide", "design": {"channel": "4H-SiC", "host": "Pr", "guest": "Al", "share": 0.2, "nitrogen": 0}, "what": "one periodic stack of amorphous Pr₀.₈Al₀.₂O₁.₅ and 4H-SiC(0001), with two interfaces", "formula": "Al7Pr29C120H24O66Si120", "method": "Quenched from the melt with the learned potential PET-MAD, and partly relaxed in r²SCAN (our DFT code) with the channel's inner planes held. The barriers use this stack's line-up, HSE06 edges for the channel, and dielectric-dependent PBE0 edges for the vibrating glass. The channel is two mirrored halves, whose backs are capped with hydrogen and face each other across a gap.", "check_against_measurements": {"summary": "Barriers for holes were compared with 18 photoemission values from three groups, mostly of simple oxides on GaN. A change of insulator within one group's values was 0.63 eV off, against 1.03 eV for predicting no change, but among the metal oxides alone it was hardly better than predicting no change. Barriers for electrons failed the same check (1.6 eV off, no better than no change), and oxynitrides, the interface's own dipole and the other properties are unchecked.", "properties": {"barrier for holes": {"bar": "missed, with an error in a change of 0.63 eV, where 0.5 was allowed and predicting no change gives 1.03", "least_change_taken_as_resolved": "0.65 eV"}}, "failed": {"barrier for electrons": "an error in a change of 1.63 eV, against a bar of 0.50 and 1.60 for predicting no change"}}, "known_limit": "Against 12 measured cases on GaN and SiC, ten of this method's conduction edges were within about 0.8 eV, as often high as low. MgO's was about 3 eV too low, and that of an oxide of Al and Ti 1.5 eV too high. So a change in the barrier for electrons between insulators was no better than predicting none. Where our DFT code holds a lanthanide's 4f shell in the core, it uses pslibrary's PAW files with an added f projector. That projector was set by agreement with VASP, so a repeat in VASP isn't wholly independent.", "caveats": ["The learned potential treated Pr as La. DFT has Pr with its 4f shell in the core, so the edges leave out any 4f levels.", "By our own rule, a cell is partly crystallised if its cations' strongest Bragg peak is over half a perfect crystal's. Glassy ones have 0.15 to 0.4 of it, and some lie between.", "The hybrid's gaps of these glasses can miss those of real films by about 2 eV either way. Silica's is 9.9 eV against a measured 8.9 (Afanas'ev and Stesmans, 2000), and MgO's barriers on GaN are 2.3 eV for holes and 0.1 for electrons, against a measured 1.2 and 2.8 (Supardan and colleagues, 2019)."], "quench_ps": 13.8, "partly_crystallised": false, "strongest_bragg_peak_of_the_cations": 0.321, "barriers_ev": {"electrons": 0.421, "holes": 1.692}, "r2scan_gap_at_one_k_point_ev": 1.715, "largest_force_left_ev_angstrom": 0.128, "structure_from_learned_potential": {"lattice_angstrom": [[9.228, 5.328, 0.0], [-9.228, 5.328, 0.0], [0.0, 0.0, 46.422]], "sites_fractional": [["Si", 0.9922, 0.4975, 0.5901], ["Si", 0.1618, 0.8326, 0.5922], ["Si", 0.9999, 0.0021, 0.5912], ["Si", 0.1637, 0.3386, 0.5904], ["Si", 0.3285, 0.6681, 0.5924], ["Si", 0.3325, 0.1682, 0.5928], ["Si", 0.4959, 0.5035, 0.591], ["Si", 0.6648, 0.8349, 0.5904], ["Si", 0.4973, 0.0009, 0.5894], ["Si", 0.6656, 0.3333, 0.5855], ["Si", 0.8262, 0.663, 0.5907], ["Si", 0.8352, 0.1704, 0.5897], ["C", 0.1626, 0.6665, 0.5777], ["C", 0.3302, 0.0009, 0.5778], ["C", 0.1672, 0.1696, 0.5777], ["C", 0.3316, 0.5039, 0.577], ["C", 0.4966, 0.8332, 0.577], ["C", 0.4967, 0.3351, 0.5773], ["C", 0.663, 0.6678, 0.577], ["C", 0.8328, 0.0011, 0.5769], ["C", 0.6653, 0.1658, 0.5758], ["C", 0.8302, 0.5014, 0.5753], ["C", 0.9957, 0.8321, 0.5776], ["C", 0.9973, 0.3347, 0.5759], ["Si", 0.1663, 0.6668, 0.5368], ["Si", 0.3321, 0.9999, 0.5367], ["Si", 0.167, 0.1671, 0.5368], ["Si", 0.3331, 0.5011, 0.5365], ["Si", 0.4989, 0.8326, 0.5363], ["Si", 0.499, 0.3335, 0.5361], ["Si", 0.666, 0.6671, 0.5363], ["Si", 0.8335, 0.0, 0.5363], ["Si", 0.6666, 0.1664, 0.5354], ["Si", 0.8332, 0.5006, 0.5353], ["Si", 0.9993, 0.833, 0.5367], ["Si", 0.9998, 0.3335, 0.5358], ["C", 0.1667, 0.5, 0.5226], ["C", 0.3333, 0.8333, 0.5226], ["C", 0.1667, 1.0, 0.5226], ["C", 0.3333, 0.3333, 0.5226], ["C", 0.5, 0.6667, 0.5226], ["C", 0.5, 0.1667, 0.5226], ["C", 0.6667, 0.5, 0.5226], ["C", 0.8333, 0.8333, 0.5226], ["C", 0.6667, 1.0, 0.5226], ["C", 0.8333, 0.3333, 0.5226], ["C", 0.0, 0.6667, 0.5226], ["C", 0.0, 0.1667, 0.5226], ["Si", 0.1667, 0.5, 0.4819], ["Si", 0.3333, 0.8333, 0.4819], ["Si", 0.1667, 1.0, 0.4819], ["Si", 0.3333, 0.3333, 0.4819], ["Si", 0.5, 0.6667, 0.4819], ["Si", 0.5, 0.1667, 0.4819], ["Si", 0.6667, 0.5, 0.4819], ["Si", 0.8333, 0.8333, 0.4819], ["Si", 0.6667, 1.0, 0.4819], ["Si", 0.8333, 0.3333, 0.4819], ["Si", 0.0, 0.6667, 0.4819], ["Si", 0.0, 0.1667, 0.4819], ["C", 0.1667, 0.6667, 0.4683], ["C", 0.3333, 0.0, 0.4683], ["C", 0.1667, 0.1667, 0.4683], ["C", 0.3333, 0.5, 0.4683], ["C", 0.5, 0.8333, 0.4683], ["C", 0.5, 0.3333, 0.4683], ["C", 0.6667, 0.6667, 0.4683], ["C", 0.8333, 0.0, 0.4683], ["C", 0.6667, 0.1667, 0.4683], ["C", 0.8333, 0.5, 0.4683], ["C", 0.0, 0.8333, 0.4683], ["C", 0.0, 0.3333, 0.4683], ["Si", 0.1667, 0.6667, 0.4276], ["Si", 0.3333, 0.0, 0.4276], ["Si", 0.1667, 0.1667, 0.4276], ["Si", 0.3333, 0.5, 0.4276], ["Si", 0.5, 0.8333, 0.4276], ["Si", 0.5, 0.3333, 0.4276], ["Si", 0.6667, 0.6667, 0.4276], ["Si", 0.8333, 0.0, 0.4276], ["Si", 0.6667, 0.1667, 0.4276], ["Si", 0.8333, 0.5, 0.4276], ["Si", 0.0, 0.8333, 0.4276], ["Si", 0.0, 0.3333, 0.4276], ["C", 1.0, 0.5, 0.4142], ["C", 0.1667, 0.8333, 0.4142], ["C", 0.0, 0.0, 0.4142], ["C", 0.1667, 0.3333, 0.4142], ["C", 0.3333, 0.6667, 0.4142], ["C", 0.3333, 0.1667, 0.4142], ["C", 0.5, 0.5, 0.4142], ["C", 0.6667, 0.8333, 0.4142], ["C", 0.5, 1.0, 0.4142], ["C", 0.6667, 0.3333, 0.4142], ["C", 0.8333, 0.6667, 0.4142], ["C", 0.8333, 0.1667, 0.4142], ["Si", 1.0, 0.5, 0.3734], ["Si", 0.1667, 0.8333, 0.3734], ["Si", 0.0, 0.0, 0.3734], ["Si", 0.1667, 0.3333, 0.3734], ["Si", 0.3333, 0.6667, 0.3734], ["Si", 0.3333, 0.1667, 0.3734], ["Si", 0.5, 0.5, 0.3734], ["Si", 0.6667, 0.8333, 0.3734], ["Si", 0.5, 1.0, 0.3734], ["Si", 0.6667, 0.3333, 0.3734], ["Si", 0.8333, 0.6667, 0.3734], ["Si", 0.8333, 0.1667, 0.3734], ["C", 0.1667, 0.6667, 0.3598], ["C", 0.3333, 0.0, 0.3598], ["C", 0.1667, 0.1667, 0.3598], ["C", 0.3333, 0.5, 0.3598], ["C", 0.5, 0.8333, 0.3598], ["C", 0.5, 0.3333, 0.3598], ["C", 0.6667, 0.6667, 0.3598], ["C", 0.8333, 0.0, 0.3598], ["C", 0.6667, 0.1667, 0.3598], ["C", 0.8333, 0.5, 0.3598], ["C", 0.0, 0.8333, 0.3598], ["C", 0.0, 0.3333, 0.3598], ["H", 0.1667, 0.6667, 0.3367], ["H", 0.3333, 0.0, 0.3367], ["H", 0.1667, 0.1667, 0.3367], ["H", 0.3333, 0.5, 0.3367], ["H", 0.5, 0.8333, 0.3367], ["H", 0.5, 0.3333, 0.3367], ["H", 0.6667, 0.6667, 0.3367], ["H", 0.8333, 0.0, 0.3367], ["H", 0.6667, 0.1667, 0.3367], ["H", 0.8333, 0.5, 0.3367], ["H", 0.0, 0.8333, 0.3367], ["H", 0.0, 0.3333, 0.3367], ["Si", 0.9946, 0.4964, 0.0013], ["Si", 0.1726, 0.8342, 0.0025], ["Si", 0.0051, 0.0038, 0.9999], ["Si", 0.1689, 0.3375, 0.9998], ["Si", 0.3351, 0.6666, 0.0024], ["Si", 0.3338, 0.1681, 0.9981], ["Si", 0.5031, 0.4985, 0.0003], ["Si", 0.667, 0.8336, 0.9999], ["Si", 0.5014, 0.0023, 0.9984], ["Si", 0.6712, 0.3354, 0.9995], ["Si", 0.8369, 0.6708, 0.0003], ["Si", 0.8349, 0.1689, 0.9986], ["C", 0.166, 0.6634, 0.0139], ["C", 0.3366, 0.0033, 0.0133], ["C", 0.1689, 0.1698, 0.013], ["C", 0.3372, 0.5006, 0.014], ["C", 0.5017, 0.8358, 0.0136], ["C", 0.5023, 0.3325, 0.0126], ["C", 0.6687, 0.6679, 0.0133], ["C", 0.8352, 0.0013, 0.0117], ["C", 0.6689, 0.1677, 0.0128], ["C", 0.8329, 0.503, 0.014], ["C", 0.0039, 0.8365, 0.0139], ["C", 0.9999, 0.3328, 0.0137], ["Si", 0.1664, 0.6658, 0.0548], ["Si", 0.3344, 0.0014, 0.0541], ["Si", 0.1671, 0.1671, 0.054], ["Si", 0.334, 0.4998, 0.0546], ["Si", 0.5007, 0.8343, 0.0544], ["Si", 0.5003, 0.3329, 0.0539], ["Si", 0.6669, 0.6667, 0.0543], ["Si", 0.8336, 0.0005, 0.0538], ["Si", 0.667, 0.1668, 0.0538], ["Si", 0.8328, 0.5003, 0.0546], ["Si", 0.0005, 0.8341, 0.0546], ["Si", 0.9995, 0.3327, 0.0543], ["C", 0.1667, 0.5, 0.0677], ["C", 0.3333, 0.8333, 0.0677], ["C", 0.1667, 1.0, 0.0677], ["C", 0.3333, 0.3333, 0.0677], ["C", 0.5, 0.6667, 0.0677], ["C", 0.5, 0.1667, 0.0677], ["C", 0.6667, 0.5, 0.0677], ["C", 0.8333, 0.8333, 0.0677], ["C", 0.6667, 1.0, 0.0677], ["C", 0.8333, 0.3333, 0.0677], ["C", 0.0, 0.6667, 0.0677], ["C", 0.0, 0.1667, 0.0677], ["Si", 0.1667, 0.5, 0.1085], ["Si", 0.3333, 0.8333, 0.1085], ["Si", 0.1667, 1.0, 0.1085], ["Si", 0.3333, 0.3333, 0.1085], ["Si", 0.5, 0.6667, 0.1085], ["Si", 0.5, 0.1667, 0.1085], ["Si", 0.6667, 0.5, 0.1085], ["Si", 0.8333, 0.8333, 0.1085], ["Si", 0.6667, 1.0, 0.1085], ["Si", 0.8333, 0.3333, 0.1085], ["Si", 0.0, 0.6667, 0.1085], ["Si", 0.0, 0.1667, 0.1085], ["C", 0.1667, 0.6667, 0.1221], ["C", 0.3333, 0.0, 0.1221], ["C", 0.1667, 0.1667, 0.1221], ["C", 0.3333, 0.5, 0.1221], ["C", 0.5, 0.8333, 0.1221], ["C", 0.5, 0.3333, 0.1221], ["C", 0.6667, 0.6667, 0.1221], ["C", 0.8333, 0.0, 0.1221], ["C", 0.6667, 0.1667, 0.1221], ["C", 0.8333, 0.5, 0.1221], ["C", 0.0, 0.8333, 0.1221], ["C", 0.0, 0.3333, 0.1221], ["Si", 0.1667, 0.6667, 0.1627], ["Si", 0.3333, 0.0, 0.1627], ["Si", 0.1667, 0.1667, 0.1627], ["Si", 0.3333, 0.5, 0.1627], ["Si", 0.5, 0.8333, 0.1627], ["Si", 0.5, 0.3333, 0.1627], ["Si", 0.6667, 0.6667, 0.1627], ["Si", 0.8333, 0.0, 0.1627], ["Si", 0.6667, 0.1667, 0.1627], ["Si", 0.8333, 0.5, 0.1627], ["Si", 0.0, 0.8333, 0.1627], ["Si", 0.0, 0.3333, 0.1627], ["C", 1.0, 0.5, 0.1762], ["C", 0.1667, 0.8333, 0.1762], ["C", 0.0, 0.0, 0.1762], ["C", 0.1667, 0.3333, 0.1762], ["C", 0.3333, 0.6667, 0.1762], ["C", 0.3333, 0.1667, 0.1762], ["C", 0.5, 0.5, 0.1762], ["C", 0.6667, 0.8333, 0.1762], ["C", 0.5, 1.0, 0.1762], ["C", 0.6667, 0.3333, 0.1762], ["C", 0.8333, 0.6667, 0.1762], ["C", 0.8333, 0.1667, 0.1762], ["Si", 1.0, 0.5, 0.217], ["Si", 0.1667, 0.8333, 0.217], ["Si", 0.0, 0.0, 0.217], ["Si", 0.1667, 0.3333, 0.217], ["Si", 0.3333, 0.6667, 0.217], ["Si", 0.3333, 0.1667, 0.217], ["Si", 0.5, 0.5, 0.217], ["Si", 0.6667, 0.8333, 0.217], ["Si", 0.5, 1.0, 0.217], ["Si", 0.6667, 0.3333, 0.217], ["Si", 0.8333, 0.6667, 0.217], ["Si", 0.8333, 0.1667, 0.217], ["C", 0.1667, 0.6667, 0.2305], ["C", 0.3333, 0.0, 0.2305], ["C", 0.1667, 0.1667, 0.2305], ["C", 0.3333, 0.5, 0.2305], ["C", 0.5, 0.8333, 0.2305], ["C", 0.5, 0.3333, 0.2305], ["C", 0.6667, 0.6667, 0.2305], ["C", 0.8333, 0.0, 0.2305], ["C", 0.6667, 0.1667, 0.2305], ["C", 0.8333, 0.5, 0.2305], ["C", 0.0, 0.8333, 0.2305], ["C", 0.0, 0.3333, 0.2305], ["H", 0.1667, 0.6667, 0.2536], ["H", 0.3333, 0.0, 0.2536], ["H", 0.1667, 0.1667, 0.2536], ["H", 0.3333, 0.5, 0.2536], ["H", 0.5, 0.8333, 0.2536], ["H", 0.5, 0.3333, 0.2536], ["H", 0.6667, 0.6667, 0.2536], ["H", 0.8333, 0.0, 0.2536], ["H", 0.6667, 0.1667, 0.2536], ["H", 0.8333, 0.5, 0.2536], ["H", 0.0, 0.8333, 0.2536], ["H", 0.0, 0.3333, 0.2536], ["O", 0.0196, 0.4677, 0.7173], ["O", 0.2259, 0.0623, 0.6885], ["Pr", 0.775, 0.2892, 0.7068], ["Pr", 0.3429, 0.9505, 0.6653], ["O", 0.2068, 0.2338, 0.7429], ["Pr", 0.1089, 0.7234, 0.7308], ["O", 0.5081, 0.5089, 0.9643], ["O", 0.0298, 0.8002, 0.917], ["O", 0.2955, 0.8636, 0.8287], ["O", 0.6815, 0.3521, 0.8417], ["O", 0.928, 0.3647, 0.8012], ["Pr", 0.7606, 0.7285, 0.9167], ["O", 0.0504, 0.7365, 0.7848], ["O", 0.8229, 0.1637, 0.6247], ["Pr", 0.4646, 0.6368, 0.6651], ["O", 0.8379, 0.1777, 0.9626], ["O", 0.6626, 0.848, 0.6259], ["O", 0.3472, 0.1773, 0.6279], ["O", 0.8082, 0.643, 0.6254], ["O", 0.5138, 0.1282, 0.7968], ["Pr", 0.1393, 0.6003, 0.809], ["Al", 0.8395, 0.3278, 0.9436], ["O", 0.9858, 0.9594, 0.7862], ["Pr", 0.234, 0.4676, 0.7338], ["Pr", 0.1548, 0.6353, 0.9338], ["O", 0.4966, 0.6221, 0.7429], ["O", 0.6148, 0.9108, 0.8716], ["O", 0.3042, 0.3335, 0.8974], ["Al", 0.908, 0.7709, 0.779], ["O", 0.257, 0.6731, 0.7599], ["Pr", 0.505, 0.2882, 0.928], ["O", 0.3336, 0.1744, 0.9631], ["O", 0.2424, 0.1576, 0.827], ["O", 0.5013, 0.0013, 0.9635], ["O", 0.4956, 0.5038, 0.6261], ["Pr", 0.5513, 0.9822, 0.8293], ["Pr", 0.6773, 0.5809, 0.7212], ["O", 0.7063, 0.7666, 0.6878], ["O", 0.1336, 0.4317, 0.8498], ["O", 0.9982, 0.3884, 0.9166], ["Pr", 0.9421, 0.8148, 0.6592], ["O", 0.5106, 0.6877, 0.9164], ["Pr", 0.6151, 0.9896, 0.9227], ["Al", 0.8047, 0.9766, 0.8717], ["O", 0.6575, 0.0086, 0.675], ["O", 0.4926, 0.4379, 0.6885], ["Pr", 0.3961, 0.2013, 0.7218], ["Pr", 0.0818, 0.2088, 0.9269], ["Pr", 0.3556, 0.5575, 0.8769], ["Pr", 0.7176, 0.3538, 0.7909], ["Pr", 0.9902, 0.0321, 0.7371], ["O", 0.7109, 0.242, 0.9143], ["Pr", 0.6065, 0.3828, 0.6504], ["Pr", 0.765, 0.6112, 0.8469], ["Pr", 0.1771, 0.8604, 0.8732], ["O", 0.8471, 0.0154, 0.909], ["Pr", 0.0757, 0.239, 0.8162], ["O", 0.4981, 0.5257, 0.8419], ["Al", 0.6737, 0.0115, 0.6384], ["O", 0.3596, 0.76, 0.6979], ["O", 0.9651, 0.4843, 0.6242], ["O", 0.6603, 0.514, 0.8952], ["O", 0.875, 0.1322, 0.8498], ["O", 0.5366, 0.83, 0.7947], ["O", 0.9445, 0.0391, 0.6867], ["O", 0.1572, 0.3528, 0.6246], ["O", 0.516, 0.0092, 0.6247], ["O", 0.6493, 0.8161, 0.9641], ["Al", 0.7572, 0.9499, 0.6941], ["O", 0.2434, 0.4481, 0.7917], ["O", 0.8575, 0.695, 0.9647], ["O", 0.16, 0.8351, 0.6271], ["O", 0.3883, 0.0879, 0.8879], ["O", 0.0979, 0.7554, 0.6821], ["O", 0.0146, 0.9957, 0.9637], ["O", 0.5405, 0.1877, 0.6847], ["O", 0.0064, 0.0057, 0.6262], ["O", 0.9728, 0.483, 0.9661], ["O", 0.341, 0.6636, 0.9664], ["O", 0.6567, 0.3515, 0.7408], ["Pr", 0.491, 0.5992, 0.7938], ["Pr", 0.2522, 0.997, 0.7933], ["O", 0.7498, 0.0035, 0.73], ["O", 0.79, 0.4875, 0.6848], ["O", 0.3151, 0.9683, 0.7443], ["Pr", 0.1665, 0.2107, 0.6596], ["Al", 0.4888, 0.6544, 0.9526], ["Al", 0.0287, 0.8443, 0.9529], ["O", 0.2313, 0.4429, 0.6824], ["O", 0.9844, 0.614, 0.852], ["O", 0.8441, 0.8349, 0.8676], ["O", 0.3259, 0.6731, 0.6278], ["Pr", 0.4815, 0.8578, 0.7433], ["O", 0.6892, 0.3418, 0.9641], ["O", 0.1697, 0.3482, 0.9651], ["O", 0.9061, 0.7746, 0.74], ["Pr", 0.4318, 0.2763, 0.8577], ["Pr", 0.8955, 0.3642, 0.8681], ["Pr", 0.1064, 0.5541, 0.6623], ["O", 0.7433, 0.623, 0.7921], ["O", 0.1684, 0.8249, 0.967], ["O", 0.2582, 0.7168, 0.8908]]}, "structure_after_r2scan": {"lattice_angstrom": [[9.228, 5.328, 0.0], [-9.228, 5.328, 0.0], [0.0, 0.0, 46.422]], "sites_fractional": [["Si", 0.9933, 0.4961, 0.5906], ["Si", 0.1626, 0.8326, 0.5921], ["Si", 0.0002, 0.0001, 0.5917], ["Si", 0.1634, 0.336, 0.5913], ["Si", 0.3284, 0.666, 0.5933], ["Si", 0.3324, 0.1657, 0.5925], ["Si", 0.4974, 0.5026, 0.5912], ["Si", 0.6643, 0.8333, 0.5907], ["Si", 0.4971, 0.9986, 0.5898], ["Si", 0.6668, 0.3334, 0.5804], ["Si", 0.8264, 0.6635, 0.5912], ["Si", 0.8371, 0.1698, 0.5899], ["C", 0.1631, 0.6657, 0.5782], ["C", 0.3313, 1.0, 0.5778], ["C", 0.1673, 0.1683, 0.5781], ["C", 0.3316, 0.5018, 0.5778], ["C", 0.4962, 0.8317, 0.5774], ["C", 0.4982, 0.3338, 0.5773], ["C", 0.6634, 0.6671, 0.5772], ["C", 0.8329, 0.0001, 0.5772], ["C", 0.6658, 0.1652, 0.576], ["C", 0.8315, 0.5016, 0.5754], ["C", 0.9961, 0.8311, 0.5777], ["C", 0.9985, 0.3341, 0.5761], ["Si", 0.1667, 0.6664, 0.5371], ["Si", 0.3321, 0.9992, 0.5368], ["Si", 0.1665, 0.1664, 0.537], ["Si", 0.333, 0.5012, 0.5369], ["Si", 0.4983, 0.8318, 0.5366], ["Si", 0.4985, 0.3334, 0.5354], ["Si", 0.6661, 0.6676, 0.5365], ["Si", 0.834, 0.9998, 0.5366], ["Si", 0.6667, 0.1654, 0.5349], ["Si", 0.8343, 0.5015, 0.5349], ["Si", 0.9991, 0.833, 0.5369], ["Si", 0.0005, 0.3333, 0.5361], ["C", 0.1667, 0.5, 0.5226], ["C", 0.3333, 0.8333, 0.5226], ["C", 0.1667, 1.0, 0.5226], ["C", 0.3333, 0.3333, 0.5226], ["C", 0.5, 0.6667, 0.5226], ["C", 0.5, 0.1667, 0.5226], ["C", 0.6667, 0.5, 0.5226], ["C", 0.8333, 0.8333, 0.5226], ["C", 0.6667, 1.0, 0.5226], ["C", 0.8333, 0.3333, 0.5226], ["C", 0.0, 0.6667, 0.5226], ["C", 0.0, 0.1667, 0.5226], ["Si", 0.1667, 0.5, 0.4819], ["Si", 0.3333, 0.8333, 0.4819], ["Si", 0.1667, 1.0, 0.4819], ["Si", 0.3333, 0.3333, 0.4819], ["Si", 0.5, 0.6667, 0.4819], ["Si", 0.5, 0.1667, 0.4819], ["Si", 0.6667, 0.5, 0.4819], ["Si", 0.8333, 0.8333, 0.4819], ["Si", 0.6667, 1.0, 0.4819], ["Si", 0.8333, 0.3333, 0.4819], ["Si", 0.0, 0.6667, 0.4819], ["Si", 0.0, 0.1667, 0.4819], ["C", 0.1667, 0.6667, 0.4683], ["C", 0.3333, 0.0, 0.4683], ["C", 0.1667, 0.1667, 0.4683], ["C", 0.3333, 0.5, 0.4683], ["C", 0.5, 0.8333, 0.4683], ["C", 0.5, 0.3333, 0.4683], ["C", 0.6667, 0.6667, 0.4683], ["C", 0.8333, 0.0, 0.4683], ["C", 0.6667, 0.1667, 0.4683], ["C", 0.8333, 0.5, 0.4683], ["C", 0.0, 0.8333, 0.4683], ["C", 0.0, 0.3333, 0.4683], ["Si", 0.1667, 0.6667, 0.4276], ["Si", 0.3333, 0.0, 0.4276], ["Si", 0.1667, 0.1667, 0.4276], ["Si", 0.3333, 0.5, 0.4276], ["Si", 0.5, 0.8333, 0.4276], ["Si", 0.5, 0.3333, 0.4276], ["Si", 0.6667, 0.6667, 0.4276], ["Si", 0.8333, 0.0, 0.4276], ["Si", 0.6667, 0.1667, 0.4276], ["Si", 0.8333, 0.5, 0.4276], ["Si", 0.0, 0.8333, 0.4276], ["Si", 0.0, 0.3333, 0.4276], ["C", 1.0, 0.5, 0.4142], ["C", 0.1667, 0.8333, 0.4142], ["C", 0.0, 0.0, 0.4142], ["C", 0.1667, 0.3333, 0.4142], ["C", 0.3333, 0.6667, 0.4142], ["C", 0.3333, 0.1667, 0.4142], ["C", 0.5, 0.5, 0.4142], ["C", 0.6667, 0.8333, 0.4142], ["C", 0.5, 1.0, 0.4142], ["C", 0.6667, 0.3333, 0.4142], ["C", 0.8333, 0.6667, 0.4142], ["C", 0.8333, 0.1667, 0.4142], ["Si", 1.0, 0.5, 0.3734], ["Si", 0.1667, 0.8333, 0.3734], ["Si", 0.0, 0.0, 0.3734], ["Si", 0.1667, 0.3333, 0.3734], ["Si", 0.3333, 0.6667, 0.3734], ["Si", 0.3333, 0.1667, 0.3734], ["Si", 0.5, 0.5, 0.3734], ["Si", 0.6667, 0.8333, 0.3734], ["Si", 0.5, 1.0, 0.3734], ["Si", 0.6667, 0.3333, 0.3734], ["Si", 0.8333, 0.6667, 0.3734], ["Si", 0.8333, 0.1667, 0.3734], ["C", 0.1667, 0.6667, 0.3598], ["C", 0.3333, 0.0, 0.3598], ["C", 0.1667, 0.1667, 0.3598], ["C", 0.3333, 0.5, 0.3598], ["C", 0.5, 0.8333, 0.3598], ["C", 0.5, 0.3333, 0.3598], ["C", 0.6667, 0.6667, 0.3598], ["C", 0.8333, 0.0, 0.3598], ["C", 0.6667, 0.1667, 0.3598], ["C", 0.8333, 0.5, 0.3598], ["C", 0.0, 0.8333, 0.3598], ["C", 0.0, 0.3333, 0.3598], ["H", 0.1667, 0.6667, 0.3367], ["H", 0.3333, 0.0, 0.3367], ["H", 0.1667, 0.1667, 0.3367], ["H", 0.3333, 0.5, 0.3367], ["H", 0.5, 0.8333, 0.3367], ["H", 0.5, 0.3333, 0.3367], ["H", 0.6667, 0.6667, 0.3367], ["H", 0.8333, 0.0, 0.3367], ["H", 0.6667, 0.1667, 0.3367], ["H", 0.8333, 0.5, 0.3367], ["H", 0.0, 0.8333, 0.3367], ["H", 0.0, 0.3333, 0.3367], ["Si", 0.9935, 0.4944, 0.0012], ["Si", 0.1731, 0.8327, 0.0022], ["Si", 0.0057, 0.0022, 0.9997], ["Si", 0.1684, 0.3372, 0.9999], ["Si", 0.3358, 0.6658, 0.0021], ["Si", 0.3339, 0.1677, 0.9975], ["Si", 0.503, 0.4978, 0.0001], ["Si", 0.6673, 0.8329, 0.9998], ["Si", 0.5011, 0.0011, 0.9981], ["Si", 0.6701, 0.3337, 0.9989], ["Si", 0.837, 0.67, 1.0], ["Si", 0.8343, 0.167, 0.9987], ["C", 0.1662, 0.6621, 0.0137], ["C", 0.3363, 0.0024, 0.013], ["C", 0.1687, 0.169, 0.0128], ["C", 0.3371, 0.5, 0.0141], ["C", 0.502, 0.8351, 0.0135], ["C", 0.5021, 0.3319, 0.0123], ["C", 0.6691, 0.6673, 0.0132], ["C", 0.8357, 1.0, 0.0117], ["C", 0.6685, 0.1667, 0.0128], ["C", 0.8321, 0.5018, 0.0138], ["C", 0.0043, 0.8352, 0.0138], ["C", 0.9992, 0.3316, 0.0139], ["Si", 0.1664, 0.6653, 0.0546], ["Si", 0.3344, 0.0013, 0.0538], ["Si", 0.1671, 0.1669, 0.0537], ["Si", 0.3341, 0.4996, 0.0544], ["Si", 0.5007, 0.8341, 0.0541], ["Si", 0.5003, 0.3327, 0.0536], ["Si", 0.667, 0.6665, 0.0541], ["Si", 0.8337, 0.0002, 0.0536], ["Si", 0.6668, 0.1666, 0.0536], ["Si", 0.8324, 0.5001, 0.0543], ["Si", 0.0007, 0.834, 0.0544], ["Si", 0.9994, 0.3325, 0.0542], ["C", 0.1667, 0.5, 0.0677], ["C", 0.3333, 0.8333, 0.0677], ["C", 0.1667, 1.0, 0.0677], ["C", 0.3333, 0.3333, 0.0677], ["C", 0.5, 0.6667, 0.0677], ["C", 0.5, 0.1667, 0.0677], ["C", 0.6667, 0.5, 0.0677], ["C", 0.8333, 0.8333, 0.0677], ["C", 0.6667, 1.0, 0.0677], ["C", 0.8333, 0.3333, 0.0677], ["C", 0.0, 0.6667, 0.0677], ["C", 0.0, 0.1667, 0.0677], ["Si", 0.1667, 0.5, 0.1085], ["Si", 0.3333, 0.8333, 0.1085], ["Si", 0.1667, 1.0, 0.1085], ["Si", 0.3333, 0.3333, 0.1085], ["Si", 0.5, 0.6667, 0.1085], ["Si", 0.5, 0.1667, 0.1085], ["Si", 0.6667, 0.5, 0.1085], ["Si", 0.8333, 0.8333, 0.1085], ["Si", 0.6667, 1.0, 0.1085], ["Si", 0.8333, 0.3333, 0.1085], ["Si", 0.0, 0.6667, 0.1085], ["Si", 0.0, 0.1667, 0.1085], ["C", 0.1667, 0.6667, 0.1221], ["C", 0.3333, 0.0, 0.1221], ["C", 0.1667, 0.1667, 0.1221], ["C", 0.3333, 0.5, 0.1221], ["C", 0.5, 0.8333, 0.1221], ["C", 0.5, 0.3333, 0.1221], ["C", 0.6667, 0.6667, 0.1221], ["C", 0.8333, 0.0, 0.1221], ["C", 0.6667, 0.1667, 0.1221], ["C", 0.8333, 0.5, 0.1221], ["C", 0.0, 0.8333, 0.1221], ["C", 0.0, 0.3333, 0.1221], ["Si", 0.1667, 0.6667, 0.1627], ["Si", 0.3333, 0.0, 0.1627], ["Si", 0.1667, 0.1667, 0.1627], ["Si", 0.3333, 0.5, 0.1627], ["Si", 0.5, 0.8333, 0.1627], ["Si", 0.5, 0.3333, 0.1627], ["Si", 0.6667, 0.6667, 0.1627], ["Si", 0.8333, 0.0, 0.1627], ["Si", 0.6667, 0.1667, 0.1627], ["Si", 0.8333, 0.5, 0.1627], ["Si", 0.0, 0.8333, 0.1627], ["Si", 0.0, 0.3333, 0.1627], ["C", 1.0, 0.5, 0.1762], ["C", 0.1667, 0.8333, 0.1762], ["C", 0.0, 0.0, 0.1762], ["C", 0.1667, 0.3333, 0.1762], ["C", 0.3333, 0.6667, 0.1762], ["C", 0.3333, 0.1667, 0.1762], ["C", 0.5, 0.5, 0.1762], ["C", 0.6667, 0.8333, 0.1762], ["C", 0.5, 1.0, 0.1762], ["C", 0.6667, 0.3333, 0.1762], ["C", 0.8333, 0.6667, 0.1762], ["C", 0.8333, 0.1667, 0.1762], ["Si", 1.0, 0.5, 0.217], ["Si", 0.1667, 0.8333, 0.217], ["Si", 0.0, 0.0, 0.217], ["Si", 0.1667, 0.3333, 0.217], ["Si", 0.3333, 0.6667, 0.217], ["Si", 0.3333, 0.1667, 0.217], ["Si", 0.5, 0.5, 0.217], ["Si", 0.6667, 0.8333, 0.217], ["Si", 0.5, 1.0, 0.217], ["Si", 0.6667, 0.3333, 0.217], ["Si", 0.8333, 0.6667, 0.217], ["Si", 0.8333, 0.1667, 0.217], ["C", 0.1667, 0.6667, 0.2305], ["C", 0.3333, 0.0, 0.2305], ["C", 0.1667, 0.1667, 0.2305], ["C", 0.3333, 0.5, 0.2305], ["C", 0.5, 0.8333, 0.2305], ["C", 0.5, 0.3333, 0.2305], ["C", 0.6667, 0.6667, 0.2305], ["C", 0.8333, 0.0, 0.2305], ["C", 0.6667, 0.1667, 0.2305], ["C", 0.8333, 0.5, 0.2305], ["C", 0.0, 0.8333, 0.2305], ["C", 0.0, 0.3333, 0.2305], ["H", 0.1667, 0.6667, 0.2536], ["H", 0.3333, 0.0, 0.2536], ["H", 0.1667, 0.1667, 0.2536], ["H", 0.3333, 0.5, 0.2536], ["H", 0.5, 0.8333, 0.2536], ["H", 0.5, 0.3333, 0.2536], ["H", 0.6667, 0.6667, 0.2536], ["H", 0.8333, 0.0, 0.2536], ["H", 0.6667, 0.1667, 0.2536], ["H", 0.8333, 0.5, 0.2536], ["H", 0.0, 0.8333, 0.2536], ["H", 0.0, 0.3333, 0.2536], ["O", 0.0218, 0.4435, 0.716], ["O", 0.222, 0.0296, 0.6874], ["Pr", 0.7687, 0.2637, 0.7068], ["Pr", 0.3438, 0.9218, 0.6649], ["O", 0.2087, 0.2059, 0.7424], ["Pr", 0.1154, 0.6982, 0.73], ["O", 0.5086, 0.5096, 0.9643], ["O", 0.0332, 0.793, 0.9164], ["O", 0.295, 0.8378, 0.8278], ["O", 0.6998, 0.3459, 0.843], ["O", 0.9336, 0.3472, 0.8], ["Pr", 0.7626, 0.7256, 0.9176], ["O", 0.055, 0.7092, 0.783], ["O", 0.8215, 0.1633, 0.6248], ["Pr", 0.4674, 0.6182, 0.6652], ["O", 0.836, 0.1729, 0.9629], ["O", 0.6595, 0.8436, 0.6263], ["O", 0.3516, 0.1789, 0.6275], ["O", 0.8093, 0.6405, 0.6257], ["O", 0.5011, 0.1357, 0.8061], ["Pr", 0.1465, 0.5786, 0.8082], ["Al", 0.8379, 0.3225, 0.9437], ["O", 0.988, 0.9265, 0.7851], ["Pr", 0.2355, 0.439, 0.7345], ["Pr", 0.1546, 0.6262, 0.9351], ["O", 0.4976, 0.5923, 0.7421], ["O", 0.6189, 0.9197, 0.8724], ["O", 0.305, 0.3162, 0.8998], ["Al", 0.9107, 0.7397, 0.7778], ["O", 0.2613, 0.6469, 0.7587], ["Pr", 0.5023, 0.2765, 0.926], ["O", 0.3334, 0.1741, 0.9626], ["O", 0.2267, 0.122, 0.8275], ["O", 0.5002, 0.9986, 0.9633], ["O", 0.4987, 0.495, 0.6261], ["Pr", 0.5469, 0.9621, 0.8294], ["Pr", 0.6807, 0.5561, 0.7197], ["O", 0.7057, 0.7468, 0.6875], ["O", 0.1453, 0.4202, 0.8493], ["O", 0.9991, 0.3803, 0.9171], ["Pr", 0.9602, 0.8066, 0.6591], ["O", 0.5177, 0.6864, 0.916], ["Pr", 0.6239, 0.9888, 0.9236], ["Al", 0.8055, 0.9706, 0.8724], ["O", 0.6791, 0.0121, 0.6758], ["O", 0.493, 0.4142, 0.6869], ["Pr", 0.3951, 0.1724, 0.7208], ["Pr", 0.0848, 0.202, 0.9284], ["Pr", 0.3647, 0.5315, 0.8781], ["Pr", 0.7249, 0.3442, 0.7923], ["Pr", 0.9905, 0.003, 0.7369], ["O", 0.7133, 0.2364, 0.914], ["Pr", 0.6043, 0.3661, 0.6506], ["Pr", 0.7657, 0.5951, 0.8495], ["Pr", 0.1862, 0.8376, 0.8737], ["O", 0.8506, 0.0064, 0.9098], ["Pr", 0.0816, 0.2248, 0.8175], ["O", 0.4999, 0.4981, 0.8409], ["Al", 0.6776, 0.0088, 0.6389], ["O", 0.3733, 0.7464, 0.6964], ["O", 0.9604, 0.4804, 0.6244], ["O", 0.6597, 0.5062, 0.8957], ["O", 0.8822, 0.1254, 0.8502], ["O", 0.5403, 0.8119, 0.794], ["O", 0.9522, 0.0147, 0.6863], ["O", 0.1536, 0.3441, 0.6258], ["O", 0.5202, 0.0092, 0.6252], ["O", 0.6509, 0.8165, 0.9639], ["Al", 0.7654, 0.9325, 0.6933], ["O", 0.2532, 0.4292, 0.7913], ["O", 0.8592, 0.6958, 0.9644], ["O", 0.1639, 0.841, 0.627], ["O", 0.396, 0.0775, 0.8867], ["O", 0.105, 0.7259, 0.6807], ["O", 0.018, 0.9933, 0.9634], ["O", 0.5388, 0.1658, 0.683], ["O", 0.0079, 0.001, 0.6267], ["O", 0.969, 0.4782, 0.9661], ["O", 0.3436, 0.6634, 0.9661], ["O", 0.6496, 0.3233, 0.7416], ["Pr", 0.4997, 0.5819, 0.7933], ["Pr", 0.2458, 0.9698, 0.7936], ["O", 0.757, 0.9812, 0.7299], ["O", 0.7891, 0.465, 0.6849], ["O", 0.3333, 0.9507, 0.7451], ["Pr", 0.1748, 0.1951, 0.6592], ["Al", 0.4916, 0.655, 0.9521], ["Al", 0.0322, 0.8412, 0.9522], ["O", 0.2387, 0.4206, 0.6829], ["O", 0.9912, 0.6041, 0.852], ["O", 0.8279, 0.8186, 0.8684], ["O", 0.3244, 0.6677, 0.6291], ["Pr", 0.4873, 0.8298, 0.7422], ["O", 0.686, 0.337, 0.9635], ["O", 0.1694, 0.3513, 0.9653], ["O", 0.9094, 0.7435, 0.7387], ["Pr", 0.442, 0.2456, 0.8515], ["Pr", 0.9056, 0.3555, 0.8685], ["Pr", 0.1031, 0.5205, 0.6625], ["O", 0.7468, 0.5947, 0.7925], ["O", 0.1684, 0.8193, 0.9668], ["O", 0.263, 0.6944, 0.8917]]}, "definitions": "The barrier for holes is the channel's valence edge less the insulator's, and that for electrons is the insulator's conduction edge less the channel's. By our own rule, the glass's valence edge passes over one filled level for every 20 anions, which in oxides usually puts it 0.2 to 0.7 eV under the highest, and with nitrogen can put it further. Its conduction edge passes over up to as many empty levels that are spread over fewer than ten atoms.", "run_times": ["r²SCAN and HSE06 on the channel's crystal in our DFT code (8 atoms): 8 s on 16 vCPUs (Intel Xeon).", "melt, quench and vibrations of the glass with PET-MAD, 6 runs (100 atoms): 2,205 to 2,374 s each on 4 vCPUs (AMD EPYC).", "r²SCAN relaxation of the glass in our DFT code, 6 runs (100 atoms): 181 to 1,459 s each on 16 vCPUs (AMD EPYC, Intel Xeon).", "levels of the glass in our DFT code, once with HSE06 and twice with dielectric-dependent PBE0, 6 runs (100 atoms): 278 to 537 s each on 16 vCPUs (AMD EPYC, Intel Xeon).", "melt and quench of the insulator on the channel with PET-MAD, 10 runs (270 atoms): 1,106 to 2,101 s each on 16 vCPUs (AMD EPYC).", "r²SCAN relaxation of the stack in our DFT code, 10 runs (366 atoms): 326 to 868 s each on 16 vCPUs (Intel Xeon)."]}